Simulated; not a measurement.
{"formula": "AgCd2AlS4", "space_group": "I-42m", "property": "Pockels effect", "method": {"name": "r²SCAN perturbation theory for χ⁽²⁾, the Raman tensors, the Born charges and the vibrations at Γ, in a clamped cell at 0 K and at low optical frequency", "program": "The DFT code, with our own scripts for combining those by Veithen, Gonze and Ghosez's formula", "known_error": "In our tests on ten bulk crystals with gaps over 1.5 eV in r²SCAN, a main entry was typically 16% from the measured one and 0.6 to 1.3 times it, but three or four times off against films of AlN and GaN, and other entries were rougher."}, "notes": ["r is in Voigt's notation, with x, y and z along a, b and c. Symmetry gives the entries that aren't listed, and all change sign in the inverted crystal.", "Each largest value is over all polarisations of the light and directions of the field. The field's sense, which isn't given, is the one that makes r positive, and its parts' signs follow that.", "A field E changes the refractive index n by −n³rE/2.", "The remaining notes are on the crystal's structure and ground state.", "r²SCAN puts Cu's and Ag's filled d levels too high, so such a compound's gap is typically 0.6 to 1.1 eV too narrow, and can close."], "caution": "Some of these results are doubtful; see the notes after them.", "structure": {"cell": {"a": 5.821, "c": 10.988}, "sites": [["Ag", "2a", 0, 0, 0], ["Cd", "4d", 0, 0.5, 0.25], ["Al", "2b", 0, 0, 0.5], ["S", "8i", 0.227, 0.227, 0.3843]], "relaxed_in": "r²SCAN", "starting_structure": "a calculated one, made by putting other elements into a structure from the Materials Project or the Crystallography Open Database and relaxing it with the learned potential PET-OMat"}, "values": {"largest_r_pm_per_V": 3.11, "largest_n3r_pm_per_V": 38.4, "largest_n3r_over_the_permittivity_along_the_field_pm_per_V": 4.49, "of_the_largest_r": {"light_polarised": "at θ = 52° from z and φ = 45° from x", "field": "at θ = 60° from z and φ = 45° from x", "electrons_part_pm_per_V": 1.4, "ions_part_pm_per_V": 1.71, "clamped_permittivity_along_the_field": 8.56, "vibrations_that_give_most": [{"frequency_cm-1": 154, "part_pm_per_V": 1.12, "kinetic_energy": "47% on S, 20% on Ag, 18% on Al and 16% on Cd"}, {"frequency_cm-1": 195, "part_pm_per_V": 0.19, "kinetic_energy": "48% on S, 41% on Cd and 11% on Al"}]}, "r_pm_per_V": {"r41": 2.79, "r63": 2.47}, "electrons_parts_pm_per_V": {"r41": 1.23, "r63": 1.19}, "ions_parts_pm_per_V": {"r41": 1.56, "r63": 1.28}, "refractive_indices_for_light_polarised": {"across c": 2.325, "along c": 2.286}}, "ground_state": {"method": "r²SCAN", "program": "dft", "energy_above_hull_meV_per_atom": 0, "magnetic_order": "none"}, "notes_on_the_results": {"notes": ["The electrons' response keeps r²SCAN's own gap, which is about 1.8 eV on its k-mesh, though a mesh can miss the band edges. The cell is clamped, as above its acoustic resonances, so the part that a piezoelectric strain adds is left out.", "The product n³r is largest for about the same light and field as r.", "The ratio of n³r to the clamped permittivity along the field is largest for about the same light and field as r.", "The k-points, the basis and the real-space grids leave an error of up to about 15% of the largest entry of χ⁽²⁾ or of the Raman tensors. That is the program's own bound, whose part from the k-points was 2 to 25 times the true error in our tests."]}, "run_times": {"this_property": ["r²SCAN DFPT Raman tensors and χ⁽²⁾ with their ground state (8 atoms, 4×4×4 k-mesh, 6×6×6 k-mesh for the field's response in a reduced basis): 4.0 min on 16 vCPUs (AMD EPYC).", "r²SCAN DFPT Γ-point phonons, permittivity and Born charges with their ground state (8 atoms, 75 k-points, 144-point k-mesh for the field's response in a reduced basis): 1.8 min on 16 vCPUs (AMD EPYC).", "Together these used 93 vCPU-minutes."]}}